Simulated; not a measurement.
{"formula": "Y6As5P", "space_group": "C2/m", "property": "band gap", "method": {"name": "HSE06, without phonons or spin–orbit coupling", "program": "dft", "known_error": "In our tests HSE06 closed several narrow gaps, of up to 0.3 eV, and an optical one of 0.75 eV. A zero can also be false where the real crystal has a lower symmetry."}, "values": {"band_gap_eV": 0.0}, "structure": {"cell": {"a": 7.107, "b": 12.309, "c": 7.103, "beta": 109.47}, "sites": [["Y", "4i", 0.2532, 0, 0.7481], ["Y", "8j", 0.2474, 0.3352, 0.748], ["As", "2a", 0, 0, 0], ["As", "4g", 0, 0.3325, 0], ["As", "4h", 0, 0.1666, 0.5], ["P", "2d", 0, 0.5, 0.5]], "relaxed_in": "r²SCAN", "starting_structure": "a calculated one from the Alexandria database"}, "ground_state": {"method": "r²SCAN", "program": "dft", "energy_above_hull_meV_per_atom": 2, "band_gap_eV": 0.0, "magnetic_order": "none"}, "notes_on_the_results": {"notes": ["The valence and conduction bands overlap, by at least 0.47 eV."]}, "run_times": {"this_property": ["HSE06 single point with band energies (12 atoms, 4×4×4 k-mesh, bands at 3 k-points): 36 s on 16 vCPUs (AMD EPYC)."]}}